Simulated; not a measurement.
{"formula": "ScMg6Ag", "space_group": "P4/mmm", "property": "relaxed structure and formation energy", "method": {"name": "r²SCAN", "program": "dft", "known_error": "On alloys and other crystals with few anions or none in our tests, it missed measured formation enthalpies by 0.05 eV per atom and volumes by 1.5% on average. Its competing phases and elements may have used any of our builds. Put on one zero, their energies agreed within 0.13 meV per atom in nine of ten, but about one magnetic run in fifty ended in another state."}, "notes": ["A learned potential took the relaxation's first steps, and DFT finished it. No distortion of lower symmetry was looked for, except any that an order of spins or orbitals brings, so the crystal may be unstable against one.", "The hull is built from a list of measured and predicted phases of these elements, in the same method. Most of those were relaxed by a learned potential and then loosely by DFT, which in a few left the potential's cell as it was.", "In our tests the cohesive energies of 22 transition metals missed by 0.4 eV per atom on average, and a compound carries its elements' errors in proportion.", "The states at the Fermi level are averaged over about 0.1 eV.", "A label such as Mg1 counts that element's sites, in the structure's order.", "The formation energy is relative to hcp Sc (ferromagnetic in r²SCAN, unlike the real metal; the moments lower that metal by about 40 meV per Sc atom), hcp Mg and fcc Ag.", "Our list of phases has no other structure of this formula, so none was compared.", "This is the lowest state found from seven collinear starts."], "caution": "Some of these results are doubtful; see the notes after them.", "structure": {"cell": {"a": 4.701, "c": 7.696}, "sites": [["Sc", "1a", 0, 0, 0], ["Mg", "1c", 0.5, 0.5, 0], ["Mg", "1d", 0.5, 0.5, 0.5], ["Mg", "4i", 0, 0.5, 0.2703], ["Ag", "1b", 0, 0, 0.5]], "relaxed_in": "r²SCAN", "before_relaxation": {"source": "a calculated one from the Alexandria database", "space_group": "P4/mmm", "cell": {"a": 4.461, "c": 8.753}, "sites": [["Sc", "1a", 0, 0, 0], ["Mg", "1c", 0.5, 0.5, 0], ["Mg", "1d", 0.5, 0.5, 0.5], ["Mg", "4i", 0, 0.5, 0.2619], ["Ag", "1b", 0, 0, 0.5]]}}, "values": {"formation_energy_eV_per_atom": -0.046, "energy_above_hull_meV_per_atom": 39, "cohesive_energy_eV_per_atom": 2.19, "band_gap_eV": 0.0, "states_at_fermi_level_per_eV_per_atom": 0.41, "unenhanced_sommerfeld_coefficient_mJ_per_K2_per_mol_of_atoms": 0.96, "density_g_per_cm3": 2.92, "volume_Å3_per_atom": 21.26, "magnetic_order": "none", "dimensions_of_bonding": 3, "is_polar": false, "nearest_neighbours_Å": {"Mg–Ag": 2.94, "Mg–Mg": 2.94, "Sc–Mg": 3.14}, "neighbours": {"Sc": "12 Mg (8 at 3.14 and 4 at 3.32 Å) [cuboctahedron]", "Mg1": "8 Mg at 3.14 Å and 4 Sc at 3.32 Å [cuboctahedron]", "Mg2": "8 Mg at 2.94 Å and 4 Ag at 3.32 Å [distorted cuboctahedron]", "Mg3": "8 Mg (2 at 2.94, 2 at 3.14 and 4 at 3.32 Å), 2 Ag at 2.94 Å and 2 Sc at 3.14 Å", "Ag": "12 Mg (8 at 2.94 and 4 at 3.32 Å) [distorted cuboctahedron]"}, "shortest_distances_of_other_pairs_Å": {"Sc–Ag": 3.85}, "lowest_mixture_of_other_formulas": [{"formula": "Mg26Ag7", "space_group": "Fm-3", "share_of_atoms": 0.434, "formation_energy_eV_per_atom": -0.117, "structure_is_from": "the Materials Project"}, {"formula": "ScMg3", "space_group": "P6_3/mmc", "share_of_atoms": 0.368, "formation_energy_eV_per_atom": -0.033, "structure_is_from": "the Materials Project"}, {"formula": "ScMg4Ag", "space_group": "Cmmm", "share_of_atoms": 0.197, "formation_energy_eV_per_atom": -0.112, "structure_is_by_analogy": true}], "energy_above_that_mixture_meV_per_atom": 39}, "notes_on_the_results": {"notes": ["The crystal's relaxation moved far from the starting structure."]}, "run_times": {"relaxation_and_ground_state": ["The learned potential PET-MAD, first guess at the structure, which DFT may not use (8 atoms): 13 s on 4 vCPUs (AMD EPYC).", "r²SCAN single point, 9 runs: from 7 s (8 atoms, 192 k-points, light settings) to 28 s (16 atoms, 128 k-points, spin-polarised, light settings) on 4 vCPUs (AMD EPYC), summing to 2.3 min.", "r²SCAN single point, 4 runs (16 atoms, spin-polarised): from 10 s (96 k-points, light settings) to 23 s (256 k-points) on 16 vCPUs (AMD EPYC), summing to 63 s.", "r²SCAN relaxation, 2 runs (8 atoms, 216 k-points): 8 s (2 steps) and 27 s (10 steps) on 4 vCPUs (AMD EPYC).", "r²SCAN relaxation, 2 runs (4 steps): 11 s (8 atoms, 512 k-points) and 14 s (16 atoms, 256 k-points) on 16 vCPUs (AMD EPYC).", "r²SCAN single point with band energies (8 atoms, 294 k-points, bands at 144 k-points): 5 s on 16 vCPUs (AMD EPYC).", "Together these used 37 vCPU-minutes."]}}